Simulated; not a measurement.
{"conductor": "Mo (bcc)", "grain_boundary": "asymmetric 52.2° boundary (3 -4 0)/(2 -11 10) (Σ75)", "guest": "S", "series": ["One S atom in each repeat of the asymmetric 52.2° boundary (3 -4 0)/(2 -11 10) (Σ75) of Mo (bcc)"], "method_of_the_energies": "Plane-wave PAW DFT in our DFT code, at 0 K, without vibrations or spin–orbit coupling. The periodic cell has 296 atoms, and two boundaries about 16 Å apart, which an inversion makes alike. r²SCAN relaxed its atoms (to 0.015 eV/Å, on a coarser mesh, and without the program's test for saddles) and its third vector. The energies are single points on a mesh of 14 k-points in the whole zone, in a single layer along the normal, with a Gaussian smearing of 0.15 eV extrapolated to none, and with the search for lower electronic states on. Those in PBEsol and RPBE are on r²SCAN's structures, scaled evenly to each method's own bulk volume. The plane waves fade out smoothly around 540 eV in r²SCAN, 510 eV in PBEsol and 510 eV in RPBE. The segregation energy is the cost of moving the guest to the boundary from the perfect crystal, so a negative one favours the boundary. In the perfect crystal the guest has the lowest of 3 forms that r²SCAN relaxed, in holes that a learned potential proposed or in an atom's place. That cell is fixed, and has 144 sites and 64 k-points. Any of the host's atoms that are gained or lost count at the bulk's energy. The clean boundary has the same cutoffs and k-points.", "method_of_the_resistance": "Landauer transmission at zero bias between two semi-infinite perfect crystals, from plane-wave PAW DFT in our DFT code, in r²SCAN, PBEsol and LAK (the meta-GGA of Lebeda, Aschebrock and Kümmel), all on one structure. The junction's potential comes from a slab of 437 atoms, with about 15 Å or more of each crystal, k-points that span 38 Å or more, a Gaussian smearing of 0.1 eV and no search for lower electronic states. Each crystal's potential comes from a bulk run of its own. The plane waves fade out smoothly around 540 eV in r²SCAN, 510 eV in PBEsol and 570 eV in LAK. The conductance per area, G, is averaged over the electrons' energies at 300 K, with the atoms at rest, and is summed over 32 inequivalent k-points in r²SCAN, on a fixed mesh of 10×6. With G₁ and G₂ the perfect crystals' ballistic conductances, the specific resistance is 1/G − (1/G₁ + 1/G₂)/2, a formula that takes the arriving electrons' directions to be randomised. 1 fΩ m² is 10⁻¹⁵ Ω m². The junction is one boundary of the periodic cell, cut midway to the next on each side, and not relaxed again. The program's second, refined self-consistent run was left out.", "structure_found_by": "The clean boundary is the lowest that r²SCAN relaxed after a search on learned potentials. The learned potential PET-MAD relaxed one S atom in each of 250 of the boundary's holes, which gave 93 unlike sites that lie within 4 Å of its plane and beside a disturbed atom. This series takes that potential's three lowest, and others spread evenly over its ranks. This one was number 49 from the lowest, and r²SCAN relaxed it, with no annealing. The guests repeat with the cell.", "tests": "For three lone O and C atoms at such boundaries in Ru and Cu, finer meshes at the boundary changed the segregation energy by at most 0.025 eV (2.5%). A finer sum over k-points, with 15 Å of each crystal in place of 11, changed the added resistance by at most 3% of itself. Thicker grains weren't tested with a guest. Without one, grains about 1.7 times as thick changed the resistance by 7% in MoSi2, by 4% in Cu and by under 2% in seven other conductors. On 15 ordered grain boundaries in 11 conductors, 25 Å of each crystal in the slab changed the resistance by at most 0.5%. As a second code, SIESTA with TBtrans repeated 21 of our smaller general boundaries and faults in PBEsol, on the same structures and by the same formula. Of those, 9 had guests, and all were drawn at random. Our DFT code's whole resistance differed from SIESTA's by a median 0.9%, and by at most 19%.", "lab_check": "We found no usable measurement of what a known amount of an impurity adds to a boundary's resistance. On elemental metals' clean boundaries this method missed its lab check, as in earlier studies, since real polycrystals resisted up to several times as much. These energies haven't been compared with measurements.", "geometry": {"chosen": "At random, from the boundaries with unlike planes on the two sides that fit a small periodic cell, are turned by over 15° and lie over 10° from a symmetric one, leaving out those near Σ3 to Σ11. It stands for a general boundary, but isn't a draw from a real film's.", "lower grain": {"plane": "(3 -4 0)", "along_x": "[0 0 -1]"}, "upper grain": {"plane": "(2 -11 10)", "along_x": "[-1 -2 -2]"}, "disorientation_deg": 52.2, "that_smallest_equivalent_rotation's_axis_from_the_boundary's_normal_deg": 90, "sigma": 75, "largest_strain_of_either_grain_in_the_plane_percent": 0.0, "r²SCAN_lattice_constants_A": [3.151, 3.151, 3.151]}, "guests_per_nm2": 0.67, "segregation_energy_eV": {"r²SCAN": -0.74, "PBEsol": -0.56, "RPBE": -0.62}, "resistance": {"r²SCAN": {"specific_resistance_fOhm_m2": 0.992, "conductance_per_fOhm_m2": 0.543, "perfect_crystal's_ballistic_conductance_per_fOhm_m2": {"lower grain": 1.19, "upper grain": 1.17}, "percent_of_channels_reflected": {"lower grain": 54.2, "upper grain": 53.5}, "percent_that_must_reflect_for_want_of_a_channel_at_the_same_wavevector_of_this_cell": {"lower grain": 6.0, "upper grain": 4.0}, "change_in_the_resistance_on_every_other_k_point_percent": 0.3}, "PBEsol": {"specific_resistance_fOhm_m2": 0.948, "conductance_per_fOhm_m2": 0.5647, "perfect_crystal's_ballistic_conductance_per_fOhm_m2": {"lower grain": 1.22, "upper grain": 1.21}, "percent_of_channels_reflected": {"lower grain": 53.9, "upper grain": 53.2}, "percent_that_must_reflect_for_want_of_a_channel_at_the_same_wavevector_of_this_cell": {"lower grain": 5.0, "upper grain": 4.0}, "change_in_the_resistance_on_every_other_k_point_percent": 0.8}, "LAK": {"specific_resistance_fOhm_m2": 1.05, "conductance_per_fOhm_m2": 0.5185, "perfect_crystal's_ballistic_conductance_per_fOhm_m2": {"lower grain": 1.15, "upper grain": 1.13}, "percent_of_channels_reflected": {"lower grain": 54.7, "upper grain": 54.0}, "percent_that_must_reflect_for_want_of_a_channel_at_the_same_wavevector_of_this_cell": {"lower grain": 6.0, "upper grain": 4.0}, "change_in_the_resistance_on_every_other_k_point_percent": 0.1}}, "its_range_across_methods_as_percent_of_their_mean": 10.0, "resistivity_that_one_such_boundary_across_a_line_every_10_nm_would_add_uOhm_cm": {"r²SCAN": 9.92, "PBEsol": 9.48, "LAK": 10.5}, "the_clean_boundary": {"r²SCAN_energy_J_m2": 2.03, "specific_resistance_fOhm_m2": {"r²SCAN": 0.945, "PBEsol": 0.906, "LAK": 0.999}}, "added_resistance": {"fOhm_m2": {"r²SCAN": 0.048, "PBEsol": 0.042, "LAK": 0.05}, "as_percent_of_the_clean": {"r²SCAN": 5.1, "PBEsol": 4.7, "LAK": 5.0}, "agreement": "Every method has the resistance rise.", "fOhm_m2_on_every_other_k_point": {"r²SCAN": 0.054, "PBEsol": 0.05, "LAK": 0.053}}, "the_boundary": {"about": "In r²SCAN, against the perfect crystal with as many atoms. An atom is disturbed if its dozen or so nearest neighbours lie, as a root mean square, over 0.27 Å from their places on either side. Those counts, the distances and the holes are of the host's atoms alone. A guest's neighbours reach to 1.25 times its shortest bond to another element, allowing for the atoms' sizes.", "guests": [{"height_over_the_boundary's_plane_A": -1.4, "neighbours_A": [["Mo", 2.34], ["Mo", 2.35], ["Mo", 2.45], ["Mo", 2.46], ["Mo", 2.52], ["Mo", 2.68], ["Mo", 2.73]], "Voronoi_volume_A3": 14.1, "Bader_charge_e": -1.19}], "the_guest_in_the_bulk": {"sort": "in an atom's place", "neighbours_A": [["Mo", 2.56], ["Mo", 2.56], ["Mo", 2.58], ["Mo", 2.59], ["Mo", 2.86], ["Mo", 2.86], ["Mo", 2.89], ["Mo", 2.89], ["Mo", 2.95], ["Mo", 3.17], ["Mo", 3.19], ["Mo", 3.19]], "Voronoi_volume_A3": 15.5, "Bader_charge_e": -1.05}, "farthest_that_a_host_atom_moved_A": 1.65, "with_the_guests": {"repeat's_area_A2": 148.9, "excess_volume_A3_per_A2": 0.31, "disturbed_atoms_per_nm2": 36.3, "thickness_of_their_layer_A": 7.3, "change_in_pairs_within_3.8_A_per_nm2": {"Mo–Mo": -13.4}, "shortest_distances_A": {"Mo–Mo": {"here": 2.4, "in_the_bulk": 2.73}}, "roomiest_hole's_distance_to_its_atoms_A": {"here": 2.37, "in_the_bulk": 1.76}}, "clean": {"repeat's_area_A2": 148.9, "excess_volume_A3_per_A2": 0.23, "disturbed_atoms_per_nm2": 31.6, "thickness_of_their_layer_A": 5.2, "change_in_pairs_within_3.8_A_per_nm2": {"Mo–Mo": -7.4}, "shortest_distances_A": {"Mo–Mo": {"here": 2.39, "in_the_bulk": 2.73}}, "roomiest_hole's_distance_to_its_atoms_A": {"here": 2.23, "in_the_bulk": 1.76}}}, "structure": {"repeat_in_the_plane_A": [[9.4523, 0.0, 0.0], [-3.1508, 15.7539, 0.0]], "lower_crystal": {"fills_the_heights_below_A": -0.158, "vectors_A": [[-3.1508, 0.0, 0.0], [0.0, -15.7539, 0.0], [1.5754, -2.2055, 0.3151]], "atoms_A": [["Mo", 4.726, 7.877, 0.0]]}, "atoms_between_A": [["Mo", 1.576, 7.87, -0.005], ["Mo", -1.575, 7.877, 0.0], ["Mo", 4.726, 7.884, 0.005], ["Mo", 3.178, 5.671, 0.29], ["Mo", 6.323, 5.673, 0.302], ["Mo", 0.025, 5.671, 0.305], ["Mo", 1.613, 3.467, 0.594], ["Mo", 4.761, 3.472, 0.61], ["Mo", 7.913, 3.462, 0.612], ["Mo", 3.175, 1.262, 0.906], ["Mo", 0.022, 1.263, 0.922], ["Mo", 6.315, 1.252, 0.948], ["Mo", -1.577, 14.811, 1.258], ["Mo", 1.567, 14.812, 1.289], ["Mo", 4.702, 14.812, 1.291], ["Mo", -0.038, 12.608, 1.575], ["Mo", 6.259, 12.615, 1.598], ["Mo", 3.115, 12.626, 1.625], ["Mo", -1.619, 10.387, 1.88], ["Mo", 1.538, 10.385, 1.902], ["Mo", 4.674, 10.406, 1.905], ["Mo", -0.006, 8.168, 2.203], ["Mo", 6.277, 8.169, 2.213], ["Mo", 3.142, 8.175, 2.221], ["Mo", 7.903, 5.979, 2.526], ["Mo", 4.748, 5.996, 2.53], ["Mo", 1.603, 5.975, 2.531], ["Mo", 3.204, 3.82, 2.779], ["Mo", 6.353, 3.819, 2.803], ["Mo", 0.056, 3.802, 2.805], ["Mo", 1.637, 1.594, 3.067], ["Mo", 4.786, 1.582, 3.101], ["Mo", 7.935, 1.58, 3.109], ["Mo", 6.306, 15.161, 3.414], ["Mo", 0.046, 15.122, 3.466], ["Mo", 3.163, 15.126, 3.737], ["Mo", -1.644, 12.926, 3.783], ["Mo", 1.487, 12.929, 3.788], ["Mo", 4.669, 12.974, 3.872], ["Mo", 6.206, 10.652, 4.024], ["Mo", -0.087, 10.706, 4.039], ["Mo", 3.06, 10.694, 4.095], ["Mo", -1.627, 8.446, 4.362], ["Mo", 1.587, 8.428, 4.414], ["Mo", 4.677, 8.477, 4.453], ["Mo", 3.199, 6.289, 4.79], ["Mo", 6.356, 6.258, 4.793], ["Mo", 0.048, 6.24, 4.804], ["Mo", 4.825, 4.157, 5.019], ["Mo", 1.666, 4.112, 5.028], ["Mo", 7.987, 4.117, 5.04], ["Mo", 3.268, 1.97, 5.152], ["Mo", 6.407, 1.893, 5.185], ["Mo", 0.121, 1.872, 5.193], ["Mo", -1.487, 15.413, 5.55], ["S", 6.238, 12.767, 5.753], ["Mo", 2.65, 13.144, 6.121], ["Mo", -0.144, 13.175, 6.15], ["Mo", -1.734, 10.993, 6.185], ["Mo", 1.349, 10.923, 6.2], ["Mo", 4.491, 11.108, 6.217], ["Mo", 5.651, 14.971, 6.26], ["Mo", -0.132, 8.737, 6.363], ["Mo", 6.207, 8.753, 6.512], ["Mo", 0.887, 15.638, 6.691], ["Mo", 3.128, 8.756, 6.706], ["Mo", 3.358, 15.471, 6.827], ["Mo", 4.872, 6.578, 7.136], ["Mo", 8.03, 6.603, 7.206], ["Mo", 1.709, 6.422, 7.237], ["Mo", 8.091, 1.926, 7.25], ["Mo", 3.368, 4.341, 7.254], ["Mo", 1.861, 1.973, 7.266], ["Mo", 0.192, 4.213, 7.285], ["Mo", 6.576, 4.444, 7.317], ["Mo", 5.045, 2.271, 7.355], ["Mo", 6.615, 12.628, 8.403], ["Mo", 1.041, 8.919, 8.444], ["Mo", -1.687, 9.604, 8.447], ["Mo", 2.535, 11.182, 8.481], ["Mo", 5.125, 10.303, 8.491], ["Mo", -0.151, 11.823, 8.527], ["Mo", 3.993, 13.384, 8.629], ["Mo", -1.326, 14.85, 8.697], ["Mo", 1.327, 14.054, 8.733], ["Mo", 5.51, 15.603, 9.006], ["Mo", 5.992, 0.566, 9.237], ["Mo", 3.323, 1.215, 9.316], ["Mo", 0.617, 2.059, 9.462], ["Mo", 7.466, 2.85, 9.52], ["Mo", 2.186, 4.234, 9.588], ["Mo", 4.828, 3.534, 9.632], ["Mo", -0.433, 5.042, 9.688], ["Mo", 3.808, 6.432, 9.716], ["Mo", 6.394, 5.747, 9.737], ["Mo", 1.256, 7.08, 10.15], ["Mo", -1.322, 7.858, 10.224], ["Mo", 5.509, 8.551, 10.263], ["Mo", 2.954, 9.351, 10.448], ["Mo", 0.302, 10.147, 10.623], ["Mo", 7.13, 10.875, 10.647], ["Mo", 4.515, 11.604, 10.708], ["Mo", 1.867, 12.339, 10.825], ["Mo", -0.808, 13.075, 10.836], ["Mo", 6.05, 13.797, 10.943], ["Mo", 3.409, 14.523, 11.103], ["Mo", 0.742, 15.239, 11.21], ["Mo", 1.266, 0.219, 11.337], ["Mo", 8.077, 0.968, 11.467], ["Mo", 5.435, 1.71, 11.581], ["Mo", 2.793, 2.438, 11.682], ["Mo", 0.169, 3.189, 11.777], ["Mo", 6.995, 3.935, 11.861], ["Mo", 4.36, 4.67, 11.926], ["Mo", 1.757, 5.377, 12.048], ["Mo", -0.877, 6.107, 12.173], ["Mo", 5.964, 6.843, 12.239], ["Mo", 3.369, 7.581, 12.371], ["Mo", 0.753, 8.32, 12.522], ["Mo", 7.579, 9.054, 12.612], ["Mo", 4.99, 9.795, 12.705], ["Mo", 2.383, 10.538, 12.82], ["Mo", -0.267, 11.282, 12.928], ["Mo", 6.564, 12.021, 13.003], ["Mo", 3.945, 12.745, 13.113], ["Mo", 1.29, 13.473, 13.208], ["Mo", -1.342, 14.211, 13.308], ["Mo", 5.482, 14.944, 13.424], ["Mo", 2.84, 15.672, 13.539], ["Mo", 3.357, 0.651, 13.647], ["Mo", 0.722, 1.387, 13.756], ["Mo", 7.545, 2.128, 13.86], ["Mo", 4.917, 2.865, 13.958], ["Mo", 2.293, 3.598, 14.06], ["Mo", -0.337, 4.337, 14.167], ["Mo", 6.486, 5.072, 14.268], ["Mo", 3.878, 5.806, 14.366], ["Mo", 1.26, 6.538, 14.486], ["Mo", -1.366, 7.276, 14.587], ["Mo", 5.471, 8.014, 14.694], ["Mo", 2.866, 8.75, 14.805], ["Mo", 0.242, 9.491, 14.911], ["Mo", 7.064, 10.224, 15.02], ["Mo", 4.449, 10.962, 15.121], ["Mo", 1.826, 11.695, 15.225], ["Mo", -0.808, 12.431, 15.326], ["Mo", 6.019, 13.164, 15.431], ["Mo", 3.387, 13.898, 15.531], ["Mo", 0.752, 14.631, 15.636], ["Mo", -1.88, 15.365, 15.745]], "upper_crystal": {"fills_the_heights_above_A": 15.797, "vectors_A": [[-9.4523, 0.0, 0.0], [3.1508, -15.7539, 0.0], [-2.6256, 0.7352, 0.105]], "atoms_A": [["Mo", 1.271, -0.389, 15.745]]}}, "run_times": ["relaxations of the guest in the boundary's holes, on the learned potential PET-MAD (296 atoms): 1,533 s on 32 vCPUs (AMD EPYC).", "r²SCAN relaxation of the boundary with its guest, in our DFT code (296 atoms): 1,347 s on 32 vCPUs (AMD EPYC 9755).", "r²SCAN single points of the grains' perfect crystals, in our DFT code, 2 runs (1 atoms): 7 to 11 s each on one H200.", "r²SCAN relaxation of the clean boundary, in our DFT code (294 atoms): 13 s on one H200.", "relaxations of the guest in the perfect crystal's holes, on the learned potential PET-MAD (145 atoms): 104 s on 32 vCPUs (AMD EPYC).", "r²SCAN relaxation of the guest in the perfect crystal, in our DFT code, 3 runs (144 to 145 atoms): 14 to 29 s each on one H200.", "r²SCAN single point of the perfect supercell, in our DFT code, 2 runs (144 atoms): 8 to 79 s each on one H200.", "r²SCAN single point of the guest in the perfect crystal, in our DFT code (144 atoms): 94 s on one H200.", "PBEsol relaxation of the bulk, in our DFT code (1 atoms): 7 s on 16 vCPUs (AMD EPYC).", "PBEsol single point of the guest in the perfect crystal, in our DFT code (144 atoms): 56 s on one H200.", "PBEsol single point of the perfect supercell, in our DFT code (144 atoms): 38 s on one H200.", "RPBE relaxation of the bulk, in our DFT code (1 atoms): 9 s on 16 vCPUs (AMD EPYC).", "RPBE single point of the guest in the perfect crystal, in our DFT code (144 atoms): 61 s on one H200.", "RPBE single point of the perfect supercell, in our DFT code (144 atoms): 38 s on one H200.", "r²SCAN single point of the bicrystal with its guests, in our DFT code (296 atoms): 210 s on one H100.", "PBEsol single point of the bicrystal with its guests, in our DFT code (296 atoms): 93 s on one H100.", "PBEsol single points of the grains' perfect crystals, in our DFT code (1 atoms): 12 s on one H200.", "RPBE single point of the bicrystal with its guests, in our DFT code (296 atoms): 100 s on one H100.", "RPBE single points of the grains' perfect crystals, in our DFT code (1 atoms): 12 s on one H200.", "r²SCAN single point of the bicrystal, in our DFT code (294 atoms): 154 s on one H200.", "PBEsol single point of the bicrystal, in our DFT code (294 atoms): 83 s on one H200.", "RPBE single point of the bicrystal, in our DFT code (294 atoms): 97 s on one H100.", "r²SCAN transmission in our DFT code (437 atoms): 30,000 s on 32 vCPUs (AMD EPYC).", "PBEsol transmission in our DFT code (437 atoms): 22,807 s on 32 vCPUs (AMD EPYC).", "LAK transmission in our DFT code, in which at least one calculation stopped for want of memory (437 atoms): 2,212 s on 32 vCPUs (Intel Xeon).", "LAK transmission in our DFT code (437 atoms): 1,026 s on one H100.", "r²SCAN transmission in our DFT code (436 atoms): 521 s on one H200.", "PBEsol transmission in our DFT code (436 atoms): 451 s on one H200.", "LAK transmission in our DFT code (436 atoms): 591 s on one H200.", "r²SCAN relaxation of the boundary with its guests taken out again, in our DFT code (294 atoms): 2,855 s on 32 vCPUs (Intel Xeon)."]}